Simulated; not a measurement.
{"formula": "BaAgPdF6", "space_group": "P1", "property": "relaxed structure and formation energy", "method": {"name": "r²SCAN", "program": "dft", "known_error": "On oxides and halides in our tests, it missed measured formation enthalpies by 0.07 eV per atom and volumes by 1% on average. Its competing phases and elements may have used any of our builds. Put on one zero, their energies agreed within 0.13 meV per atom in nine of ten, but about one magnetic run in fifty ended in another state."}, "notes": ["A learned potential took the relaxation's first steps, and DFT finished it. No distortion of lower symmetry was looked for, except any that an order of spins or orbitals brings, so the crystal may be unstable against one.", "The hull is built from a list of measured and predicted phases of these elements, in the same method. Most of those were relaxed by a learned potential and then loosely by DFT, which in a few left the potential's cell as it was.", "In our tests the cohesive energies of 22 transition metals missed by 0.4 eV per atom on average, and a compound carries its elements' errors in proportion.", "A label such as F1 counts that element's sites, in the structure's order.", "Our list of phases has no other structure of this formula, so none was compared.", "Its gap is called direct or indirect in the zone of the magnetic cell, which is twice as large as the crystal's primitive cell and folds its bands.", "r²SCAN can choose the wrong magnetic order, or give one to a crystal that really has none."], "caution": "Some of these results are doubtful; see the notes after them.", "structure": {"cell": {"a": 4.39, "b": 5.641, "c": 5.853, "alpha": 62.23, "beta": 89.82, "gamma": 90.1}, "sites": [["Ag", "1a", 0, 0, 0], ["Ba", "1a", 0.4363, 0.3428, 0.3136], ["Pd", "1a", 0.7182, 0.6737, 0.6563], ["F", "1a", 0.4748, 0.8888, 0.2895], ["F", "1a", 0.4758, 0.7973, 0.8618], ["F", "1a", 0.4789, 0.3432, 0.7719], ["F", "1a", 0.9472, 0.0093, 0.5568], ["F", "1a", 0.9498, 0.5609, 0.4343], ["F", "1a", 0.9467, 0.4179, 0.0245]], "relaxed_in": "r²SCAN", "before_relaxation": {"source": "a calculated one from the Alexandria database", "space_group": "P1", "cell": {"a": 4.495, "b": 5.784, "c": 5.942, "alpha": 62.53, "beta": 89.97, "gamma": 89.71}, "sites": [["Ag", "1a", 0, 0, 0], ["Ba", "1a", 0.4056, 0.3406, 0.3146], ["Pd", "1a", 0.6883, 0.6719, 0.6581], ["F", "1a", 0.4341, 0.8931, 0.2986], ["F", "1a", 0.4471, 0.7825, 0.8742], ["F", "1a", 0.4516, 0.3472, 0.7621], ["F", "1a", 0.911, 0.0041, 0.572], ["F", "1a", 0.9129, 0.5703, 0.4233], ["F", "1a", 0.9146, 0.4011, 0.0284]]}}, "values": {"formation_energy_eV_per_atom": -2.34, "energy_above_hull_meV_per_atom": 20, "cohesive_energy_eV_per_atom": 3.93, "band_gap_eV": 1.09, "gap_is_direct": false, "least_direct_gap_eV": 1.15, "density_g_per_cm3": 6.03, "volume_Å3_per_atom": 14.25, "magnetic_order": "antiferromagnetic", "kind_of_order_is_decided_in_this_method": true, "net_moment_μB_per_formula_unit": 0.0, "dimensions_of_bonding": 3, "is_polar": true, "nearest_neighbours_Å": {"Pd–F": 1.96, "Ag–F": 2.44, "Ba–F": 2.64}, "neighbours": {"Ag": "9 F at 2.44 to 2.90 Å [2 more F at 3.23 to 3.29 Å]", "Ba": "12 F at 2.64 to 3.26 Å [distorted BaF₁₂ anticuboctahedron]", "Pd": "6 F at 1.96 to 2.20 Å", "F1 and F3": "1 Pd at 1.96 to 2.19 Å, 2 Ag at 2.58 to 2.90 Å and 2 Ba (1 at 2.64 to 2.69 and 1 at 3.02 to 3.17 Å)", "F2": "1 Pd at 1.96 Å, 2 Ag at 2.68 and 2.85 Å and 1 Ba at 2.70 Å", "F4, F5 and F6": "1 Pd at 1.97 to 2.20 Å, 1 Ag at 2.44 to 2.60 Å and 2 Ba at 2.65 to 2.85 Å"}, "shortest_distances_of_other_pairs_Å": {"Ag–Pd": 3.53, "Ba–Pd": 3.54, "Ag–Ba": 3.75}, "lowest_mixture_of_other_formulas": [{"formula": "BaPdF6", "space_group": "R-3m", "share_of_atoms": 0.444, "formation_energy_eV_per_atom": -2.614, "structure_is_by_analogy": true}, {"formula": "Ba2PdF6", "space_group": "Cmce", "share_of_atoms": 0.25, "formation_energy_eV_per_atom": -3.277, "structure_is_from": "the Materials Project"}, {"formula": "Ag2PdF4", "space_group": "P2_1/c", "share_of_atoms": 0.194, "formation_energy_eV_per_atom": -1.288, "structure_is_by_analogy": true}, {"formula": "AgF", "space_group": "P6_3/mmc", "share_of_atoms": 0.111, "formation_energy_eV_per_atom": -1.159, "structure_is_from": "our own calculations"}], "energy_above_that_mixture_meV_per_atom": 20}, "notes_on_the_results": {"notes": ["Through its 9 F, Ag shares faces with 2 Ag and 6 Ba, edges with 3 Pd, and corners with 3 Pd. Through its 12 F, Ba shares faces with 6 Ag, 2 Ba and 3 Pd, and corners with 6 Ba and 3 Pd. Through its 6 F, Pd shares faces with 3 Ba, edges with 3 Ag, and corners with 3 Ag and 3 Ba.", "The formation energy is relative to fcc Ag, bcc Ba, fcc Pd (ferromagnetic in r²SCAN, unlike the real metal; the moments lower that metal by about 10 meV per Pd atom) and F₂ molecules.", "The AgF in the mixture lies 20 meV per atom below a measured form, which is in space group Fm-3m (COD 9008598).", "Without a U, the gap in r²SCAN of a compound with moments on an open d shell can be several times too narrow."]}, "run_times": {"relaxation_and_ground_state": ["The learned potential PET-MAD, first guess at the structure, which DFT may not use (9 atoms): 21 s on 4 vCPUs (AMD EPYC).", "r²SCAN single point, 8 runs (9 atoms): from 13 s (72 k-points, light settings) to 20 s (72 k-points, spin-polarised) on 4 vCPUs (AMD EPYC), summing to 2.1 min.", "r²SCAN single point, 10 runs (spin-polarised): from 10 s (18 atoms, 36 k-points, light settings) to 58 s (18 atoms, 189 k-points) on 16 vCPUs (AMD EPYC), summing to 3.1 min.", "r²SCAN relaxation (9 atoms, 72 k-points, spin-polarised, 7 steps): 14 s on 16 vCPUs (AMD EPYC).", "r²SCAN single point with band energies, 2 runs (18 atoms, 189 k-points, spin-polarised): 38 s (bands at 22 k-points) and 60 s (bands at 102 k-points) on 16 vCPUs (AMD EPYC).", "Together these used 90 vCPU-minutes."]}}